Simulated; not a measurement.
{"formula": "YInSe2", "space_group": "R3m", "property": "spontaneous polarisation and its reversal", "method": {"name": "r²SCAN+rVV10, by the Berry phase along a path from a relaxed non-polar structure, at 0 K", "program": "The DFT code, with our own scripts for that structure, the path, the branch and the barrier", "known_error": "In our tests on 22 ferroelectric phases, the polarisation at 0 K was typically 28% from the one measured at finite temperature and usually too high, by half or more in all five with barriers under 5 meV per atom. At worst it was 6.6 times the measured one in SrBi₂Ta₂O₉ and 3.5 times in Sn₂P₂S₆, or 1.9 and 2.3 times other published values, which we took up only after seeing those misses. No measurement tests the barrier or the field."}, "notes": ["The polarisation is the change from the reference, a non-polar structure halfway to the reversed crystal, on the one branch that the Berry phase follows over 6 points of a path from there to the crystal, which are interpolated and not relaxed. It is the charge that this route carries, and one that moves other atoms, or turns whole molecules, can give another size or the opposite sign.", "The reference was relaxed with its symmetry held, and is given with its own axes, origin and order of sites.", "References were sought only in the crystal's primitive cell. An antipolar order that needs a larger cell wasn't tried, and could lie far lower, even below the crystal."], "caution": "Some of these results are doubtful; see the notes after them.", "values": {"spontaneous_polarisation_μC_per_cm2": 3.9, "switching_barrier_upper_bound_meV_per_atom": 36.0, "polar_well_depth_upper_bound_meV_per_atom": -20.3, "ideal_switching_field_upper_bound_MV_per_cm": null, "its_components_along_the_axes_μC_per_cm2": {"c": 3.9}, "quanta_between_branches_μC_per_cm2": {"c": 332}, "shifts_along_the_polarisation_Å": {"Y": 0.02, "In": 0.08, "Se1": -0.02, "Se2": 0.02}, "reference_band_gap_eV": 0.87, "reference_energy_above_the_crystal_meV_per_atom": -20.3, "reference_structure": {"space_group": "R-3m", "cell": {"a": 4.107, "c": 23.023}, "sites": [["Y", "3a", 0, 0, 0], ["In", "3b", 0, 0, 0.5], ["Se", "6c", 0, 0, 0.2633]]}}, "structure": {"cell": {"a": 4.089, "c": 23.401}, "sites": [["Y", "3a", 0, 0, 0], ["In", "3a", 0, 0, 0.1694], ["Se", "3a", 0, 0, 0.4019], ["Se", "3a", 0, 0, 0.5967]], "relaxed_in": "r²SCAN+rVV10", "starting_structure": "a calculated one from the Alexandria database"}, "ground_state": {"method": "r²SCAN+rVV10", "program": "dft", "energy_above_hull_meV_per_atom": 54, "magnetic_order": "none"}, "notes_on_the_results": {"notes": ["The shifts of the crystal's sites run from the reference to the crystal, and are measured from the mean of the Se atoms. The largest shift in any direction is 1.18 Å, of In.", "Barrier to reversal: at most 36.0 meV per atom, which is the rise out of the reference, since that lies lower. The crystal needs only 15.7 meV per atom, or less, to fall into it, over a hump at 30% of the way. The points between the two are interpolated and not relaxed, and another route could be easier.", "No switching field is given, since the polarisation, as interpolated over 4 even steps, grows only slowly along part of the path, or falls there.", "The path has a gap at every point that was calculated.", "The reference lies below the crystal, so the crystal is at best metastable.", "The remaining notes are on the crystal's structure and ground state.", "Another structure of this formula, one built by analogy with a form of TlYSe₂, in space group R-3m, lies 20 meV per atom below the crystal.", "At its size, the gap in r²SCAN+rVV10 is typically 20 to 40% too narrow, by our tests, and can be under half the real one."]}, "run_times": {"this_property": ["r²SCAN+rVV10 relaxation, 2 runs (4 atoms, 192 k-points): 18 s (4 steps) and 26 s (7 steps) on 4 vCPUs (Intel Xeon).", "r²SCAN+rVV10 relaxation (4 atoms, 324 k-points, 3 steps): 7 s on 16 vCPUs (Intel Xeon).", "r²SCAN+rVV10 single point with band energies (4 atoms, 200 k-points, bands at 309 k-points): 6 s on 16 vCPUs (Intel Xeon).", "r²SCAN+rVV10 single point with band energies, 2 runs (4 atoms, 200 k-points): 11 s (bands at 15 k-points) and 14 s (bands at 43 k-points) on 4 vCPUs (Intel Xeon).", "r²SCAN+rVV10 single point with Berry-phase polarisation, 5 runs (4 atoms, 10×10×10 k-mesh): 7 to 16 s each on 16 vCPUs (Intel Xeon), summing to 58 s.", "r²SCAN+rVV10 single point with Berry-phase polarisation (4 atoms, 10×10×10 k-mesh): 17 s on 4 vCPUs (Intel Xeon).", "Together these used 25 vCPU-minutes."]}}